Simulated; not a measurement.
{"formula": "Sc4Rh2ZnGa", "space_group": "R-3m", "property": "plasma frequency and Fermi velocity", "method": {"name": "r²SCAN", "program": "The DFT code and BoltzTraP2 26.3.1", "known_error": "In our tests on 28 metals, its plasma frequencies missed the measured ones by 13% in the median and were mostly too high, most of all in the magnets Fe and FeSn, at 1.7 and 2.6 times the measured."}, "notes": ["BoltzTraP2 interpolated the bands from 396 irreducible k-points. The sums over the Fermi surface are at 300 K, without spin–orbit coupling. The plasma frequency is Drude's, unscreened. All electrons are taken to have one mean free path λ, which isn't calculated. Correlations that make electrons heavier are left out."], "values": {"plasma_frequency_eV": 4.41, "rms_fermi_velocity_1e5_m_per_s": 5.39, "resistivity_times_mean_free_path_1e-16_ohm_m2": 14.6, "lowest_plasma_frequency_eV": 4.4, "highest_plasma_frequency_eV": 4.41, "resistivity_times_mean_free_path_along_best_axis_1e-16_ohm_m2": 14.5, "resistivity_times_mean_free_path_along_worst_axis_1e-16_ohm_m2": 14.6}, "structure": {"cell": {"a": 4.629, "c": 22.7}, "sites": [["Sc", "6c", 0, 0, 0.1241], ["Sc", "6c", 0, 0, 0.3742], ["Rh", "6c", 0, 0, 0.2496], ["Zn", "3a", 0, 0, 0], ["Ga", "3b", 0, 0, 0.5]], "relaxed_in": "r²SCAN", "starting_structure": "a calculated one from the Alexandria database"}, "ground_state": {"method": "r²SCAN", "program": "dft", "energy_above_hull_meV_per_atom": 53, "magnetic_order": "none"}, "notes_on_the_results": {"notes": ["The plasma frequency is 4.40 eV in the ab plane and 4.41 along c, with a root mean square of 4.41. On their own k-mesh, these sums have 0.45 states per eV and atom at the Fermi level.", "The resistivity times λ is 14.6 × 10⁻¹⁶ Ω m² in the ab plane and 14.5 along c, with a harmonic mean of 14.6."]}, "run_times": {"this_property": ["r²SCAN single point with band energies, 2 runs (8 atoms, 392 k-points): 14 s (bands at 58 k-points) and 19 s (bands at 144 k-points) on 4 vCPUs (AMD EPYC).", "r²SCAN single point with band energies, 3 runs (8 atoms, 392 k-points): from 11 s (bands at 396 k-points) to 14 s (bands at 320 k-points) on 16 vCPUs (AMD EPYC), summing to 37 s.", "BoltzTraP2, band interpolation and Boltzmann transport, 3 runs (8 atoms, 5 bands): from 4 s (58 irreducible k-points) to 7 s (396 irreducible k-points) on 4 vCPUs (AMD EPYC), summing to 16 s.", "Together these used 13 vCPU-minutes."]}}